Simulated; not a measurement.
{"formula": "Sr2CuO2Se", "space_group": "P4/mmm", "property": "effective masses", "method": {"name": "r²SCAN without spin–orbit coupling or phonons, as the bare bands' conductivity masses, averaged over each edge's carriers at 300 K", "program": "The DFT code and BoltzTraP2 26.3.1", "known_error": "We have no test on magnets, whose masses depend strongly on the functional."}, "notes": ["A carrier's mass is the harmonic mean over directions.", "The distance to the next band is the least at one k-point, among the states within 0.1 eV of the edge.", "The moments are held in their order, which a real crystal may have lost at 300 K. Another order, even of nearly the same energy, can halve or double a heavy mass.", "The remaining notes are on the crystal's structure and ground state.", "r²SCAN binds monovalent Cu in oxides too weakly against divalent Cu and the metal, by about 0.1 eV for each Cu atom in our test against measurement. So it makes Cu₂O unstable against CuO and Cu, though the real one is stable.", "r²SCAN can choose the wrong magnetic order, or give one to a crystal that really has none."], "caution": "Some of these results are doubtful; see the notes after them.", "values": {"electron_mass_mₑ": 1.0, "electron_masses_by_direction_mₑ": {"in the ab plane": 0.72, "along c": 10}, "electron_density_of_states_mass_mₑ": 2.0, "effective_density_of_conduction_states_at_300_K_per_cm3": 6.9e+19, "distance_to_the_next_conduction_band_of_its_spin_eV": 3.51, "hole_mass_mₑ": 0.94, "hole_masses_by_direction_mₑ": {"in the ab plane": 0.64, "along c": 23}, "hole_density_of_states_mass_mₑ": 7.9, "effective_density_of_valence_states_at_300_K_per_cm3": 5.6e+20, "distance_to_the_next_valence_band_of_its_spin_eV": 0.0}, "structure": {"cell": {"a": 3.917, "c": 6.933}, "sites": [["Sr", "2g", 0, 0, 0.2421], ["Cu", "1c", 0.5, 0.5, 0], ["O", "2f", 0, 0.5, 0], ["Se", "1d", 0.5, 0.5, 0.5]], "relaxed_in": "r²SCAN", "starting_structure": "a calculated one from the Materials Project"}, "ground_state": {"method": "r²SCAN", "program": "dft", "energy_above_hull_meV_per_atom": 24, "magnetic_order": "antiferromagnetic"}, "notes_on_the_results": {"notes": ["The gap of these bands, 0.38 eV, is well under HSE06's, 1.85, but HSE06 can overstate the gaps of such compounds, so either may be the nearer.", "The magnetic cell is twice as large as the crystal's primitive cell. That folds the bands, so the next band can be the same one, brought from another wavevector.", "The remaining notes are on the crystal's structure and ground state.", "Without a U, the gap in r²SCAN of a compound with moments on an open d shell can be several times too narrow."]}, "run_times": {"this_property": ["r²SCAN single point with band energies, 6 runs (12 atoms, 200 k-points, spin-polarised): from 11 s (bands at 30 k-points) to 36 s (bands at 320 k-points) on 16 vCPUs (AMD EPYC), summing to 2.3 min.", "r²SCAN single point with band energies (12 atoms, 200 k-points, bands at 1 k-point, spin-polarised): 17 s on 4 vCPUs (AMD EPYC).", "BoltzTraP2, band interpolation and Boltzmann transport (12 atoms, 8 bands, 683 irreducible k-points): 22 s on 4 vCPUs (AMD EPYC).", "Together these used 39 vCPU-minutes."]}}